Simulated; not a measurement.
{"formula": "Cu4Ag3", "space_group": "I4/mmm", "property": "relaxed structure and formation energy", "method": {"name": "r²SCAN", "program": "dft", "known_error": "On alloys and other crystals with few anions or none in our tests, it missed measured formation enthalpies by 0.05 eV per atom and volumes by 1.5% on average. Its competing phases and elements may have used any of our builds. Put on one zero, their energies agreed within 0.13 meV per atom in nine of ten, but about one magnetic run in fifty ended in another state."}, "notes": ["The hull is built from a list of measured and predicted phases of these elements, in the same method. Most of those were relaxed by a learned potential and then loosely by DFT, which in a few left the potential's cell as it was.", "In our tests the cohesive energies of 22 transition metals missed by 0.4 eV per atom on average, and a compound carries its elements' errors in proportion.", "The states at the Fermi level are averaged over about 0.1 eV.", "A label such as Cu1 counts that element's sites, in the structure's order.", "The formation energy is relative to fcc Cu and fcc Ag.", "Our list of phases has no other structure of this formula, so none was compared."], "values": {"formation_energy_eV_per_atom": 0.057, "energy_above_hull_meV_per_atom": 57, "cohesive_energy_eV_per_atom": 3.4, "band_gap_eV": 0.0, "states_at_fermi_level_per_eV_per_atom": 0.29, "unenhanced_sommerfeld_coefficient_mJ_per_K2_per_mol_of_atoms": 0.68, "density_g_per_cm3": 9.82, "volume_Å3_per_atom": 13.96, "magnetic_order": "none", "dimensions_of_bonding": 3, "is_polar": false, "nearest_neighbours_Å": {"Cu–Cu": 2.46, "Cu–Ag": 2.69, "Ag–Ag": 2.85}, "neighbours": {"Cu1": "9 Cu (4 at 2.46, 1 at 2.84 and 4 at 2.85 Å) and 4 Ag at 2.69 Å", "Cu2": "13 Cu (8 at 2.46, 1 at 2.84 and 4 at 2.85 Å)", "Ag1": "12 Ag (4 at 2.85 and 8 at 2.92 Å) [cuboctahedron]", "Ag2": "4 Cu at 2.69 Å and 8 Ag (4 at 2.85 and 4 at 2.92 Å)"}, "lowest_mixture_of_other_formulas": [{"formula": "Cu", "share_of_atoms": 0.571}, {"formula": "Ag", "share_of_atoms": 0.429}], "energy_above_that_mixture_meV_per_atom": 57}, "structure": {"cell": {"a": 2.848, "c": 24.095}, "sites": [["Cu", "4e", 0, 0, 0.1618], ["Cu", "4e", 0, 0, 0.2795], ["Ag", "2a", 0, 0, 0], ["Ag", "4e", 0, 0, 0.4124]], "relaxed_in": "r²SCAN", "before_relaxation": {"source": "a calculated one from the Open Quantum Materials Database", "space_group": "Immm", "cell": {"a": 2.837, "b": 3.371, "c": 21.226}, "sites": [["Cu", "4i", 0, 0, 0.1605], ["Cu", "4i", 0, 0, 0.2806], ["Ag", "2a", 0, 0, 0], ["Ag", "4i", 0, 0, 0.413]]}}, "notes_on_the_results": {"notes": ["DFT reaches this structure both by itself and after a learned potential has taken the relaxation's first steps. No distortion of lower symmetry was looked for, except any that an order of spins or orbitals brings, so the crystal may be unstable against one.", "The crystal's relaxation began in space group Immm with 7 atoms in the primitive cell, and ended within 0.03 Å of the higher symmetry of space group I4/mmm.", "No lower state came from starting with parallel spins."]}, "run_times": {"relaxation_and_ground_state": ["The learned potential PET-MAD, first guess at the structure, which DFT may not use (7 atoms): 15 s on 4 vCPUs (Intel Xeon).", "r²SCAN single point, 6 runs (7 atoms): from 10 s to 21 s (both of those: 288 k-points, spin-polarised, light settings) on 4 vCPUs (Intel Xeon), summing to 92 s.", "r²SCAN relaxation, 4 runs (7 atoms): from 6 s (900 k-points, 5 steps) to 19 s (400 k-points, 8 steps) on 16 vCPUs, summing to 39 s.", "r²SCAN relaxation (7 atoms, 144 k-points, 5 steps): 14 s on 4 vCPUs (Intel Xeon).", "r²SCAN single point with band energies (7 atoms, 484 k-points, bands at 198 k-points): 26 s on 4 vCPUs (Intel Xeon).", "Together these used 20 vCPU-minutes."]}}